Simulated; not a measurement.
{"title": "GeF₂ leaving (*Ge)(*GeH)GeF₂, on Ge(110), with one H on each top Ge atom (after 1 HF)", "sort": "desorption of a product", "process": "chemical etching, by neutral molecules or atoms in a vacuum, with no ions, light or solvent", "equation": "(*Ge)(*GeH)GeF₂ → the surface without it + GeF₂(g)", "notation": "A star marks an atom that is bound to the rest of the solid, a dot a dangling bond, and (g) one molecule or atom in the gas.", "surface": "Ge(110), with one H on each top Ge atom. On the reacting Ge atom, F took the place of H. The surface had already been through (*Ge)(*GeH)₂GeF + HF(g) → (*Ge)(*GeH)GeF₂ + *GeH₂. Each earlier step gave the lowest such product that a search found, whatever its barrier.", "series": [{"series": "A surface atom desorbs with its end groups (the atom's end groups: F₂; the atom's bonds to the solid: 2; the earlier steps: 1 × HF; what leaves with it: F₂)", "what_changes": "the surface and its site", "here": "Ge(110), with one H on each top Ge atom; site 1; (*Ge)(*GeH)GeF₂"}, {"series": "A surface atom desorbs with its end groups (the surface: Ge(110), with one H on each top Ge atom; the site: 1; the atom's end groups: X₂; the atom's bonds to the solid: 2; the earlier steps: 1 × HX; what leaves with it: X₂)", "what_changes": "the halogen X", "here": "F"}], "method": {"slab": "The slab was cut from the bulk crystal, with 5 atomic layers and an H-capped back. The lowest layer and its H are held. For this record DFT relaxed all but the 24 held atoms of the slab's 86 (Ge₆₀H₂₄F₂), in a periodic cell of 12.00 by 11.31 Å at 90° (1.36 nm²) that is 25 Å high. The cell's sides and the held atoms' places were set beforehand, with our DFT code, another plane-wave PAW code.", "dft": "Plane-wave PAW DFT in VASP 6.6.1, with a cutoff of 500 eV, a 2×2 mesh of k-points shifted from Γ by 0.5 and 0.5 of a step, Gaussian smearing of 0.01 eV and a dipole correction. Each gas is one molecule in a box, at the same cutoff. The PAW datasets are VASP's F_GW_new, Ge_GW, Ge_d and H_GW, whose projectors are applied in real space on slabs. Of an element's two, the one with the d shell as valence is for its atoms in the bonds that the search named, those that leave, those bound to N, O or F before the step, and a gas's. Structures were converged on r²SCAN+rVV10's own forces, to 0.045 eV/Å unless a doubt says otherwise, by our optimiser, in which a learned potential only chooses the next point. Each energy is then a single point from a fresh start, with its total moment held at a whole number. Where a closed shell on a slab had orbitals that polarise easily, or a narrow gap, a start with opposed moments was tried too, and a triplet if that won, if the gap was narrow or, in r²SCAN+rVV10, if one atom had filled and empty levels close together. A molecule with a small gap was tried at other total moments. Other methods began from r²SCAN+rVV10's moments, and on a slab kept an open shell's total. The lowest state is given, and that search can miss a lower one. The values in HSE06-D3(BJ), rev-vdW-DF2 and RPBE are such single points on r²SCAN+rVV10's structures, and not those methods' own minima or saddles. RPBE has no dispersion term, so can put a state that dispersion binds, as it does a large adsorbed molecule, far too high. Short launches in RPBE start each run, seed its spins, and print the charges of r²SCAN+rVV10's orbitals, which they then hold still. Their energies and forces, of which VASP can warn, aren't used. HSE06's exact exchange is on VASP's coarser grid (PRECFOCK = Fast), which by an estimate puts about 1% of such cases off by 0.02 to 0.05 eV, or over 10% of a small value.", "search": "Paths were searched with the potential PET-MAD (PET-MAD-S 1.6, learned from r²SCAN without spin), with D3(BJ) added. From 2 choices of reacting atoms it relaxed 96 poses with the bonds half made, tried to climb from 7 of them to saddles, and drove the bonds from 10 other starts, and found 12 paths, repeats included. The choices were of these sorts: directly; with its two neighbours drawn together. 4 of the lowest paths were then tried in DFT. The record gives the lowest, preferring those without side reactions. Each saddle has a negative curvature in DFT, and was followed down on both sides. A lower path, or another reaction altogether, may exist. Beside those counts, a second search from 22 new starts, with another learned potential, offered DFT no further path. The lowest product was also sought by a second search, from new starts.", "clusters": "A value “on a cluster” is the slab's in HSE06-D3(BJ), plus the named method's less HSE06-D3(BJ)'s on H16F2Ge11, which is cut from each structure around the reacting atoms, with H on its 14 cut bonds. A gas is its own cluster. Those runs are PySCF's, all-electron and scalar-relativistic (X2C), with density fitting and no counterpoise correction. The functionals are in x2c-TZVPPall with added diffuse functions, and the VV10 and rVV10 terms are evaluated on densities that were converged without them. Whatever the cluster leaves out, such as most of a molecule's binding by dispersion, stays the hybrid's. As a test of the cut, the change from r²SCAN+rVV10 to HSE06-D3(BJ) in the barrier differs by 0.03 eV between cluster and slab, or 2% of that value. In six steps of deposition, ωB97M-V's values on a cluster lay a mean 0.07 eV (6%) from its values on the whole slab in our DFT code, mostly binding more, and 0.19 eV (25%) for one adsorption.", "zero_point_terms": "They are harmonic, from the vibrations of 12 atoms at and around the reacting bonds, with all the others held. DFT's are from central differences of 0.03 Å, which soften the turning of an X–H, so that a free H₂'s or HF's reads up to about 200i cm⁻¹. "}, "known_errors": ["Against seven measured activation energies of eliminations from silanes, halodisilanes and germanes in the gas, r²SCAN+rVV10 with zero-point terms was off by 0.18 eV on average (8%), and missed our mark on the changes between like reactions (0.28 eV off, or about 100% of their mean size). On those molecules ωB97M-V (7%) and CCSD(T) (5%) met our marks. Taking SiF₂, SiCl₂, GeCl₂ or GeBr₂ out of a whole dimer on a perfect (100) terrace needed about twice the energy that their measured desorption temperatures imply (2.1 eV or 93% more, for an assumed prefactor of 10¹⁴ per second), which missed our mark, so a real face probably loses them by another route. These checks, and any counts of repeated searches, are from calculations in our DFT code, another code. The quickest 26 of 28 steps that were searched afresh in both codes had the same sort of outcome, though in one a search found only a part of the path. Their r²SCAN+rVV10 barriers and other energies differed by a mean 0.018 eV (under 2%), and by at most 0.05 eV but for two reaction energies (0.13 and 0.28 eV), whose searches probably found different products. The other 2 weren't compared.", "In a random 44 steps with a whole barrier, a harder search from another seed moved that by a mean 0.04 eV (3%), and lowered no highest saddle by over 0.05 eV, but in two it found only a barrier 0.3 or 0.5 eV (5 or 48%) higher. Of eight with a partial or stray path, it lowered one by 1.05 eV (75% of those barriers' mean). Of 11 with no barrier, it gave a saddle in one. ", "Energies are electronic ones, extrapolated to no smearing, with no zero-point, thermal or entropy terms and no spin–orbit coupling. They hold for this slab and coverage, and the slab's size wasn't varied for this case.", "A surface that earlier steps prepared may not be in its lowest form. ", "An earlier step can leave the site far uphill, by up to 4 eV on diamond and SiC and about 1 eV on H-ended (110) faces of Si and Ge. The next step can relieve that strain, which may then be half or more of its reaction energy."], "reacting_bonds": {"mechanism_searched": "The reacting Ge atom and its F₂ are drawn away from every atom that holds them.", "site_and_mechanism": "with its two neighbours drawn together", "bonds_to_break": ["Ge49–Ge45", "Ge49–Ge57"], "pairs_that_the_search_drew_together": ["Ge45–Ge57"]}, "outcome": "One saddle was found on the path.", "values": [{"quantity": "barrier", "definition": "The energy of the saddle less that of the surface before the step. The path itself starts 0.04 eV above the latter, and no barrier between those two was calculated.", "eV": {"r²SCAN+rVV10": 1.61, "HSE06-D3(BJ)": 1.66, "rev-vdW-DF2": 1.21, "RPBE": 1.14, "ωB97M-V on a cluster": 1.74}, "agreement": "The slab's 3 methods with dispersion span 0.45 eV, or 28% of r²SCAN+rVV10's value.", "zero_point_term_to_add_eV": {"r²SCAN+rVV10": -0.05}}, {"quantity": "reverse barrier", "definition": "The energy of the saddle less that of the path's end.", "eV": {"r²SCAN+rVV10": 0.67, "HSE06-D3(BJ)": 0.81, "rev-vdW-DF2": 0.77, "RPBE": 1.03, "ωB97M-V on a cluster": 0.98}, "agreement": "The slab's 3 methods with dispersion span 0.14 eV, or 21% of r²SCAN+rVV10's value.", "zero_point_term_to_add_eV": {"r²SCAN+rVV10": 0.0}}, {"quantity": "reaction energy", "definition": "The energy of the products apart less that of the surface before the step. It's negative where the step releases energy. The surface after is the lowest of 2 relaxed forms.", "eV": {"r²SCAN+rVV10": 1.32, "HSE06-D3(BJ)": 1.36, "rev-vdW-DF2": 0.74, "RPBE": -0.11, "ωB97M-V on a cluster": 1.17}, "agreement": "The slab's 3 methods with dispersion agree on the sign, and span 0.62 eV, or 47% of r²SCAN+rVV10's value. RPBE, without dispersion, has the opposite sign to r²SCAN+rVV10.", "zero_point_term_to_add_eV": {"r²SCAN+rVV10": -0.06}}, {"quantity": "reaction energy before anything leaves", "definition": "The energy of the path's end less that of the surface before the step.", "eV": {"r²SCAN+rVV10": 0.94, "HSE06-D3(BJ)": 0.85, "rev-vdW-DF2": 0.43, "RPBE": 0.11, "ωB97M-V on a cluster": 0.76}, "agreement": "The slab's 3 methods with dispersion agree on the sign, and span 0.51 eV, or 54% of r²SCAN+rVV10's value. RPBE, without dispersion, has the same sign as r²SCAN+rVV10.", "zero_point_term_to_add_eV": {"r²SCAN+rVV10": -0.06}}, {"quantity": "desorption energy of what leaves", "definition": "The energy of the products apart less that of the path's end. It includes the surface's relaxation afterwards, and no barrier to it was searched for.", "eV": {"r²SCAN+rVV10": 0.38, "HSE06-D3(BJ)": 0.51, "rev-vdW-DF2": 0.31, "RPBE": -0.22, "ωB97M-V on a cluster": 0.41}, "agreement": "The slab's 3 methods with dispersion agree on the sign, and span 0.20 eV, or 53% of r²SCAN+rVV10's value. RPBE, without dispersion, has the opposite sign to r²SCAN+rVV10.", "zero_point_term_to_add_eV": {"r²SCAN+rVV10": 0.0}}], "rate_constants": {"about": "log₁₀ of rates in s⁻¹ over one saddle at one site, by harmonic transition-state theory. Each takes its method's energies, and r²SCAN+rVV10's quantum vibrations of the atoms that the zero-point terms cover, with those under 50 cm⁻¹ raised to that. The spread is that of the methods with dispersion. It isn't the whole error, since tunnelling, other paths, anharmonic motion and the other atoms' entropy are left out. None is given where a barrier is too low for the theory, or from a molecule that the method binds by under 3kT. They haven't been checked against measurements, and aren't rates of growth or etching.", "tables": [{"of": "From the surface before the step over the saddle.", "rates": [{"celsius": 25, "log10_per_second": {"r²SCAN+rVV10": -12.9, "HSE06-D3(BJ)": -13.7, "rev-vdW-DF2": -6.0, "RPBE": -4.9, "ωB97M-V on a cluster": -15.0}, "spread_in_decades": 9.0}, {"celsius": 250, "log10_per_second": {"r²SCAN+rVV10": -1.3, "HSE06-D3(BJ)": -1.7, "rev-vdW-DF2": 2.6, "RPBE": 3.2, "ωB97M-V on a cluster": -2.5}, "spread_in_decades": 5.1}, {"celsius": 600, "log10_per_second": {"r²SCAN+rVV10": 4.9, "HSE06-D3(BJ)": 4.6, "rev-vdW-DF2": 7.2, "RPBE": 7.6, "ωB97M-V on a cluster": 4.2}, "spread_in_decades": 3.0}]}, {"of": "Backwards from the path's end over the saddle.", "rates": [{"celsius": 25, "log10_per_second": {"r²SCAN+rVV10": 0.5, "HSE06-D3(BJ)": -1.9, "rev-vdW-DF2": -1.3, "RPBE": null, "ωB97M-V on a cluster": -4.7}, "spread_in_decades": 5.2}, {"celsius": 250, "log10_per_second": {"r²SCAN+rVV10": 5.3, "HSE06-D3(BJ)": 4.0, "rev-vdW-DF2": 4.3, "RPBE": null, "ωB97M-V on a cluster": 2.4}, "spread_in_decades": 2.9}, {"celsius": 600, "log10_per_second": {"r²SCAN+rVV10": 7.9, "HSE06-D3(BJ)": 7.1, "rev-vdW-DF2": 7.3, "RPBE": null, "ωB97M-V on a cluster": 6.1}, "spread_in_decades": 1.8}]}]}, "notes": ["A separate search over sites and conformers found no product of this equation alone that lies more than 0.05 eV below this path's."], "states": {"about": "All of these are r²SCAN+rVV10's, unless a key names another method. An atom's number is its place in the cell, and a bonded neighbour is any atom within about 1.3 times the sum of the covalent radii, which at a saddle can be a mere contact. Energies count from the surface before the step, with any arriving gas far away. An imaginary wavenumber is from DFT's curvature along a direction that the optimiser's model gave, so its size is roughly a lower limit. Stiff vibrations are the harmonic ones above 1300 cm⁻¹, of the atoms around the reacting bonds alone. A slab's gap and edges are those of the whole thin slab at its k-points, surface states and underside included, so they aren't the material's own. Those points omit Γ, so they can overstate even the slab's gap, and serve only to compare states. Where a molecule has no bound empty level, its LUMO is a state of its box. The dipole is the whole cell's, and is positive where its positive end is on top. Bader's charges are left out where their basins were doubtful, and on a slab with covalent bonds between like atoms, where their signs can mislead. Hirshfeld's are on another scale, and are usually several times smaller. ", "in_order": [{"state": "the surface before the step", "is": "a minimum", "energy_eV": 0.0, "lengths_Å": {"Ge49–Ge45": 2.44, "Ge49–Ge57": 2.46, "Ge45–Ge57": 4.17}, "stiff_vibrations_per_cm": [2063, 2101], "bonded_neighbours_Å": {"Ge45": "Ge37 2.44, Ge49 2.44, Ge28 2.45, Ge39 2.46", "Ge49": "F85 1.76, F84 1.77, Ge45 2.44, Ge57 2.46", "Ge57": "H80 1.54, Ge51 2.45, Ge40 2.45, Ge49 2.46"}, "hirshfeld_charges_e": {"Ge45": -0.01, "Ge49": 0.33, "Ge57": 0.07}, "gap_eV": {"r²SCAN+rVV10": 2.05, "HSE06-D3(BJ)": 2.41}, "band_edges_from_the_vacuum_eV": {"r²SCAN+rVV10": {"highest_filled": -5.24, "lowest_empty": -3.19}, "HSE06-D3(BJ)": {"highest_filled": -5.41, "lowest_empty": -3.01}}, "dipole_e_Å": -0.22}, {"state": "the path's start", "is": "a minimum", "energy_eV": 0.04, "lengths_Å": {"Ge49–Ge45": 2.45, "Ge49–Ge57": 2.44, "Ge45–Ge57": 4.15}}, {"state": "the saddle", "is": "a saddle", "energy_eV": 1.61, "lengths_Å": {"Ge49–Ge45": 2.9, "Ge49–Ge57": 2.83, "Ge45–Ge57": 3.5}, "stiff_vibrations_per_cm": [1991, 2098], "bonded_neighbours_Å": {"Ge45": "Ge39 2.44, Ge37 2.47, Ge28 2.48, Ge49 2.90", "Ge49": "F85 1.77, F84 1.78, Ge57 2.83, Ge45 2.90", "Ge57": "H80 1.55, Ge51 2.44, Ge40 2.48, Ge49 2.83"}, "hirshfeld_charges_e": {"Ge45": 0.1, "Ge49": 0.33, "Ge57": 0.01}, "gap_eV": {"r²SCAN+rVV10": 0.79, "HSE06-D3(BJ)": 1.11}, "dipole_e_Å": -0.51}, {"state": "the path's end", "is": "a minimum", "energy_eV": 0.94, "lengths_Å": {"Ge49–Ge45": 3.75, "Ge49–Ge57": 3.42, "Ge45–Ge57": 2.64}, "stiff_vibrations_per_cm": [1968, 2084], "bonded_neighbours_Å": {"Ge45": "Ge28 2.45, Ge39 2.45, Ge37 2.58, Ge57 2.64", "Ge49": "F84 1.76, F85 1.76", "Ge57": "H80 1.55, Ge51 2.45, Ge40 2.50, Ge45 2.64"}, "hirshfeld_charges_e": {"Ge45": 0.01, "Ge49": 0.45, "Ge57": 0.07}, "gap_eV": {"r²SCAN+rVV10": 1.41, "HSE06-D3(BJ)": 1.76}, "dipole_e_Å": -0.45}, {"state": "the surface after the step", "is": "a minimum", "lengths_Å": {"Ge45–Ge57": 2.64}, "stiff_vibrations_per_cm": [2061, 2066], "bonded_neighbours_Å": {"Ge45": "Ge28 2.45, Ge39 2.45, Ge37 2.58, Ge57 2.64", "Ge57": "H80 1.54, Ge51 2.45, Ge40 2.49, Ge45 2.64"}, "hirshfeld_charges_e": {"Ge45": 0.02, "Ge57": 0.08}, "gap_eV": {"r²SCAN+rVV10": 1.41, "HSE06-D3(BJ)": 1.76}, "band_edges_from_the_vacuum_eV": {"r²SCAN+rVV10": {"highest_filled": -5.02, "lowest_empty": -3.61}, "HSE06-D3(BJ)": {"highest_filled": -5.18, "lowest_empty": -3.42}}, "dipole_e_Å": -0.02}, {"state": "the leaving gas", "is": "a molecule of GeF₂", "bonded_neighbours_Å": {"Ge49": "F85 1.75, F84 1.75"}, "hirshfeld_charges_e": {"Ge49": 0.52}, "homo_lumo_gap_eV": {"r²SCAN+rVV10": 4.81, "HSE06-D3(BJ)": 5.7}}]}, "structures": {"about": "Positions in Å of the reacting groups and the atoms that hold them, with the vacuum along +z. The minima and saddles are r²SCAN+rVV10's. The slab is periodic in its plane, so two bonded atoms may be printed a cell apart.", "the path's start": "Ge28 6.00 1.39 11.30; Ge37 4.00 -1.45 13.27; Ge39 8.07 -1.52 13.29; Ge40 7.97 4.22 13.24; Ge45 6.06 -0.14 13.24; Ge49 6.50 1.01 15.36; Ge51 10.08 1.46 15.24; Ge57 8.09 2.86 15.27; H80 8.03 3.76 16.52; F84 7.57 -0.11 16.23; F85 5.23 0.89 16.59", "the saddle": "Ge28 6.01 1.45 11.27; Ge37 4.00 -1.41 13.29; Ge39 8.12 -1.49 13.27; Ge40 7.94 4.11 13.31; Ge45 6.11 -0.12 13.17; Ge49 6.22 0.19 16.05; Ge51 9.96 1.42 15.24; Ge57 7.72 2.36 15.05; H80 7.46 3.19 16.33; F84 7.61 0.16 17.15; F85 5.18 1.13 17.14", "the path's end": "Ge28 6.02 1.42 11.20; Ge37 4.14 -1.22 13.38; Ge39 8.05 -1.45 13.19; Ge40 7.86 4.11 13.23; Ge45 6.27 0.23 13.32; Ge49 5.99 0.20 17.06; Ge51 9.80 1.28 15.13; Ge57 7.54 2.10 14.68; H80 6.84 2.42 16.03; F84 7.33 0.45 18.17; F85 4.80 1.14 17.96"}, "run_times": ["search for the lowest product with the learned potential PET-MAD and D3(BJ), 2 runs (86 atoms): 128 to 179 s each on 16 vCPUs (AMD EPYC, Intel Xeon).", "relaxations with the learned potential PET-MAD and D3(BJ) (86 atoms): 174 s on 8 vCPUs (AMD EPYC).", "search for the step's paths with the learned potential PET-MAD and D3(BJ) (86 atoms): 639 s on 16 vCPUs (AMD EPYC).", "starts for a second search with the learned potential PET-MAD and D3(BJ) (86 atoms): 292 s on 8 vCPUs (AMD EPYC).", "searches for saddles and their ends with a learned potential, and not DFT (86 atoms): 21 s on one shared H100.", "first guesses at the step's saddles with the learned potential PET-MAD and D3(BJ) (86 atoms): 175 s on 16 vCPUs (AMD EPYC).", "relaxations with a learned potential, and not DFT (83 atoms): 8 s on one shared H100.", "checks of the proposed structures with the learned potential PET-MAD and D3(BJ) (86 atoms): 33 s on 8 vCPUs (Intel Xeon).", "single points of a molecule or a capped cluster in HSE06-D3(BJ), ωB97M-V, r²SCAN+rVV10, in a triple-zeta basis, in PySCF, 3 runs (29 atoms): 368 to 552 s each on 32 vCPUs (AMD EPYC, Intel Xeon).", "single points of a molecule or a capped cluster in HSE06-D3(BJ), ωB97M-V, r²SCAN+rVV10, in a triple-zeta basis, in PySCF (26 atoms): 500 s on 16 vCPUs (AMD EPYC).", "single points of a molecule or a capped cluster in HSE06-D3(BJ), ωB97M-V, r²SCAN+rVV10, in a triple-zeta basis, in PySCF (3 atoms): 23 s on 8 vCPUs (Intel Xeon)."]}